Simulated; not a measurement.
{"what": "The passage of one Mo atom through monolayer 1H-MoSe₂ with one Mo vacancy.", "series": ["Metals through monolayer 1H-MoSe₂ with one Mo vacancy (the metal changes)", "Mo through openings in monolayer 1H-MoSe₂ (the opening changes)", "Mo through sheets with one metal vacancy (the sheet changes)"], "method": "Plane-wave PAW DFT in our DFT code, with a smooth cutoff about 450 eV, Gaussian smearing of 0.01 eV, a dipole correction and a search for lower electronic states at each minimum and top. Structures, and every value that names no other method, are from r²SCAN+rVV10 on Γ alone, at its own lattice constant. The values of HSE06+rVV10, rev-vdW-DF2, RPBE are single points at those structures, and not their own minima or saddles. HSE06's rVV10 has our DFT code's own fitted damping. RPBE has no dispersion. Each value under energies includes the change that r²SCAN+rVV10 gave on a Γ-centred 3×3 k-mesh. The periodic cell is neutral, with one guest, and the sheet free-standing, with no substrate, metal film or field. Energies are static, with no zero-point or thermal terms, and with collinear spin and no spin–orbit coupling.", "search": "The learned potential PET-MAD-S 1.6 proposed the structures: it dropped the atom on up to ten spots of each face (or of one, where they're alike) and put it at 16 random places in the sheet, all within 2.5 Å of the defect's middle. The minima and tops given here were then relaxed in r²SCAN+rVV10, with every atom free and the cell fixed, the tops by a climbing elastic band. The atom was also dropped into the widest channel in r²SCAN+rVV10 itself. The path is the lowest over all those hops, which may be joined through copies by symmetry. Hops that looked far lower than the highest weren't climbed. No path was tried on which the atom stays behind in place of one of the sheet's, so a lower route may exist.", "lab_check": "The barriers are unchecked, as we found no measured one for a metal's passage through a known opening. Against related measurements, mostly on supported sheets or bulk crystals, r²SCAN+rVV10 missed two of our marks. Taking a top under the free atom's energy plus 0.3 eV as passable, it gave 4 of 5 reported outcomes (3 of them inferred with DFT's help), but not the only one that was blocked, Au at bilayer silica. For K on graphene it gave a binding 46% (0.46 eV) stronger, and a height just over 7% lower, than those on graphite, against marks of 25% and 7%. It met our marks on 6 bond lengths in graphene's holes (1.2% off on average; 4 are EXAFS fits of N-doped carbon powders) and on adatoms' sites and magnetism (5 of 6 right, but not Co's site).", "known_errors": "The search can miss a lower path or minimum. A second one, with other random starts and twice the effort, moved 5 of 58 random cases' barriers by over 0.1 eV: one down by 0.4 eV (53%), and four up by 8 to 14%. Another learned potential led DFT to a barrier over 0.1 eV lower in 2 of 27 (by 4 to 5%), and to such a deeper minimum in 1 of 28 (by 7% of its binding). Cells about twice as large moved 10 barriers by 0.05 eV on average (1.5% of their mean, but 45% of the smallest), and their binding energies by up to 7%, though the cases that depend most on the k-mesh weren't among them. In 4 cases VASP, on the same structures, differed by up to 0.02 eV in the barrier (at most 8%) and up to 0.13 eV in the binding energy (29% of that one).", "definitions": "A minimum counts if the guest has pulled none of the sheet's atoms from its place and lies within 3.3 Å of the defect's axis, or else only where no other was found. A landing is the lowest such one that an atom dropped from that side relaxed into, which can lie within the sheet, or at which the proposed paths stopped at over 2.2 Å from the middle on that side, if the way from there has the same top. A barrier is the path's top over that landing, so it leaves out the energy to get away again afterwards. The binding energy is the free atom's and the empty sheet's, less that of the deepest minimum that counts, which needn't lie on the path. A height is over the sheet's middle plane, as that lies about the atom. The solid metal is bcc Mo.", "empty_sheet": {"cell": "Mo26Se54", "unstrained_lattice_constant_A": 3.304, "faces_are_alike": true, "widest_straight_channel_radius_to_the_nuclei_A": 1.9, "cell_moment_muB": {"r²SCAN+rVV10": 4.0, "HSE06+rVV10": 4.0, "rev-vdW-DF2": 4.0, "RPBE": 4.0}, "highest_filled_and_lowest_empty_level_from_the_upper_vacuum_eV": {"r²SCAN+rVV10": [-5.33, -4.96], "HSE06+rVV10": [-5.62, -4.79]}, "about": "This is the lowest form that was found from starts near the plain cut. One whose atoms have hopped to other sites could be lower.", "largest_move_as_the_opening_relaxed_A": 0.11}, "free_atom_moment_muB": {"r²SCAN+rVV10": 6.0, "HSE06+rVV10": 6.0, "rev-vdW-DF2": 6.0, "RPBE": 6.0}, "outcome": "A trap lies on the path, out of which the atom has to climb about 7.6 eV in r²SCAN+rVV10, more than the barrier from above. A negative barrier means that those single points put the top's structure under the landing's, so that they show no barrier at that structure. In r²SCAN+rVV10 the opening holds the atom 11.2 eV more tightly than the perfect sheet does, so getting away costs more than passing.", "energies": {"barrier_from_above_eV": {"r²SCAN+rVV10": 0.02, "HSE06+rVV10": -0.05, "rev-vdW-DF2": 0.05, "RPBE": 0.05}, "binding_energy_eV": {"r²SCAN+rVV10": 12.13, "HSE06+rVV10": 12.6, "rev-vdW-DF2": 12.64, "RPBE": 11.39}, "top_over_the_free_atom_eV": {"r²SCAN+rVV10": -4.45, "HSE06+rVV10": -4.6, "rev-vdW-DF2": -4.72, "RPBE": -3.78}, "top_over_the_deepest_minimum_eV": {"r²SCAN+rVV10": 7.68, "HSE06+rVV10": 8.0, "rev-vdW-DF2": 7.92, "RPBE": 7.61}, "deepest_minimum_over_the_solid_metal_eV": {"r²SCAN+rVV10": -6.14}, "top_over_the_solid_metal_eV": {"r²SCAN+rVV10": 1.55}, "deepest_minimum_over_an_adatom_on_the_perfect_sheet_eV": {"r²SCAN+rVV10": -11.16, "HSE06+rVV10": -11.59, "rev-vdW-DF2": -11.52, "RPBE": -10.92}, "top_over_an_adatom_on_the_perfect_sheet_eV": {"r²SCAN+rVV10": -3.48, "HSE06+rVV10": -3.59, "rev-vdW-DF2": -3.6, "RPBE": -3.31}}, "agreement": {"barrier_from_above": "The 4 functionals span 0.10 eV, and differ in sign.", "binding_energy": "The 4 functionals span 1.25 eV (10% of r²SCAN+rVV10's value), and agree on the sign.", "top_over_the_free_atom": "The 4 functionals span 0.94 eV (21% of r²SCAN+rVV10's value), and agree on the sign."}, "landing_from_above": {"height_A": 2.42, "nearest_neighbours_A": {"Se": [2.37, 2.37, 2.37]}, "guest_hirshfeld_moment_muB": 2.36, "guest_bader_charge_e": 1.0, "largest_move_of_a_sheet_atom_A": 0.55, "cell_moment_muB": {"r²SCAN+rVV10": 0.0, "HSE06+rVV10": 0.0, "rev-vdW-DF2": 0.0, "RPBE": 0.0}, "highest_filled_and_lowest_empty_level_from_the_upper_vacuum_eV": {"r²SCAN+rVV10": [-5.0, -4.44], "HSE06+rVV10": [-5.25, -4.24]}}, "deepest_minimum": {"height_A": -0.0, "nearest_neighbours_A": {"Se": [2.53, 2.53, 2.53, 2.53, 2.53, 2.53]}, "guest_hirshfeld_moment_muB": 0.0, "guest_bader_charge_e": 1.08, "largest_move_of_a_sheet_atom_A": 0.11, "cell_moment_muB": {"r²SCAN+rVV10": 0.0, "HSE06+rVV10": 0.0, "rev-vdW-DF2": 0.0, "RPBE": 0.0}, "highest_filled_and_lowest_empty_level_from_the_upper_vacuum_eV": {"r²SCAN+rVV10": [-5.58, -4.01], "HSE06+rVV10": [-5.81, -3.87]}}, "top_of_the_path": {"height_A": 2.19, "nearest_neighbours_A": {"Se": [2.37, 2.37, 2.37]}, "guest_hirshfeld_moment_muB": 2.45, "guest_bader_charge_e": 1.0, "largest_move_of_a_sheet_atom_A": 0.62, "cell_moment_muB": {"r²SCAN+rVV10": 0.0, "HSE06+rVV10": 0.0, "rev-vdW-DF2": 0.0, "RPBE": 0.0}, "highest_filled_and_lowest_empty_level_from_the_upper_vacuum_eV": {"r²SCAN+rVV10": [-5.04, -4.45], "HSE06+rVV10": [-5.31, -4.34]}, "energy_of_bending_the_sheet_alone_eV": 0.98}, "path": {"about": "From above to below, in r²SCAN+rVV10, without the finer mesh. Energies count from the landing from above, and the images' include the smearing's entropy.", "steps": [{"minimum_eV": 0.0, "height_A": 2.42, "nearest_neighbours_A": {"Se": [2.37, 2.37, 2.37]}}, {"hop": "climbed", "top_eV": 0.01, "images_height_A": [2.42, 2.19, 1.51, 0.83, 0.29, 0.06, -0.0], "images_eV": [0.0, 0.01, -0.62, -3.42, -6.59, -7.52, -7.64], "images_cell_moment_muB": [0.0, 0.0, 0.0, 0.0, 0.0, 0.0, 0.0]}, {"minimum_eV": -7.64, "height_A": -0.0, "nearest_neighbours_A": {"Se": [2.53, 2.53, 2.53, 2.53, 2.53, 2.53]}}, {"hop": "a copy of another by symmetry", "top_eV": 0.01, "images_height_A": [0.0, -0.06, -0.29, -0.83, -1.51, -2.19, -2.42], "images_eV": [-7.64, -7.52, -6.59, -3.42, -0.62, 0.01, 0.0], "images_cell_moment_muB": [0.0, 0.0, 0.0, 0.0, 0.0, 0.0, 0.0]}, {"minimum_eV": 0.0, "height_A": -2.42, "nearest_neighbours_A": {"Se": [2.37, 2.37, 2.37]}}], "crosses_this_far_from_the_axis_A": 0.0}, "structures": {"about": "Cartesian positions in Å, from r²SCAN+rVV10, of the guest and of 24 of the sheet's atoms about its way.", "cell": [[14.866, 8.583, 0.0], [-14.866, 8.583, 0.0], [0.0, 0.0, 17.0]], "empty": ["Mo 3.31 0.01 0.00", "Se 4.94 -0.96 1.66", "Se 4.94 -0.96 -1.66", "Se -3.25 1.88 1.64", "Se -3.25 1.88 -1.64", "Se 1.57 -0.91 1.59", "Se 1.57 -0.91 -1.59", "Mo -1.61 2.92 0.00", "Se 0.03 1.91 1.59", "Se 0.03 1.91 -1.59", "Se -1.64 4.80 1.67", "Mo 1.69 2.92 0.00", "Se 3.31 1.91 1.66", "Se 3.31 1.91 -1.66", "Mo -1.68 -2.93 0.00", "Se 0.00 -3.82 1.66", "Se 0.00 -3.82 -1.66", "Mo 1.65 -2.88 0.00", "Se 3.30 -3.80 1.66", "Se 3.30 -3.80 -1.66", "Se -4.98 -0.98 1.67", "Mo -3.33 -0.07 0.00", "Se -1.64 -0.98 1.59", "Se -1.64 -0.98 -1.59"], "landing_from_above": ["Mo 0.00 0.00 2.59", "Mo 3.38 -0.01 0.05", "Se 5.06 -0.97 1.66", "Se 4.95 -0.95 -1.66", "Se -3.35 1.93 1.68", "Se -3.27 1.89 -1.62", "Se 1.96 -1.13 1.91", "Se 1.59 -0.92 -1.41", "Mo -1.68 2.93 0.05", "Se 0.00 2.27 1.91", "Se 0.00 1.84 -1.41", "Se -1.69 4.87 1.67", "Mo 1.68 2.93 0.05", "Se 3.35 1.93 1.68", "Se 3.26 1.89 -1.62", "Mo -1.69 -2.92 0.05", "Se 0.00 -3.86 1.68", "Se 0.00 -3.77 -1.62", "Mo 1.69 -2.92 0.05", "Se 3.37 -3.89 1.66", "Se 3.30 -3.81 -1.66", "Se -5.06 -0.97 1.66", "Mo -3.38 -0.01 0.05", "Se -1.96 -1.13 1.91", "Se -1.59 -0.92 -1.41"], "deepest_minimum": ["Mo 0.00 0.00 0.00", "Mo 3.30 0.00 0.00", "Se 4.96 -0.95 1.66", "Se 4.95 -0.95 -1.66", "Se -3.30 1.91 1.66", "Se -3.30 1.91 -1.66", "Se 1.65 -0.95 1.66", "Se 1.65 -0.95 -1.66", "Mo -1.65 2.86 0.00", "Se 0.00 1.91 1.66", "Se 0.00 1.91 -1.66", "Se -1.65 4.77 1.66", "Mo 1.65 2.86 0.00", "Se 3.30 1.91 1.66", "Se 3.30 1.91 -1.66", "Mo -1.65 -2.86 0.00", "Se 0.00 -3.81 1.66", "Se 0.00 -3.81 -1.66", "Mo 1.65 -2.86 0.00", "Se 3.30 -3.81 1.66", "Se 3.30 -3.81 -1.66", "Se -4.96 -0.95 1.66", "Mo -3.30 0.00 0.00", "Se -1.65 -0.95 1.66", "Se -1.65 -0.95 -1.66"], "top_of_the_path": ["Mo 0.00 0.00 2.38", "Mo 3.39 -0.02 0.06", "Se 5.08 -0.98 1.67", "Se 4.95 -0.95 -1.66", "Se -3.35 1.93 1.69", "Se -3.25 1.88 -1.61", "Se 2.02 -1.17 1.94", "Se 1.60 -0.92 -1.39", "Mo -1.68 2.94 0.06", "Se 0.00 2.33 1.94", "Se 0.00 1.84 -1.39", "Se -1.69 4.89 1.67", "Mo 1.68 2.94 0.06", "Se 3.35 1.93 1.69", "Se 3.25 1.88 -1.61", "Mo -1.71 -2.92 0.06", "Se 0.00 -3.87 1.69", "Se 0.00 -3.76 -1.61", "Mo 1.71 -2.92 0.06", "Se 3.39 -3.91 1.67", "Se 3.30 -3.81 -1.66", "Se -5.08 -0.98 1.67", "Mo -3.39 -0.02 0.06", "Se -2.02 -1.17 1.94", "Se -1.60 -0.92 -1.39"]}, "run_times": ["relaxation with r²SCAN+rVV10 in our DFT code (3 atoms): 7 s on 8 vCPUs (AMD EPYC).", "starting structures, relaxed by the learned potential PET-MAD-S 1.6 (80 atoms): 45 s on 4 vCPUs (AMD EPYC).", "r²SCAN+rVV10 relaxations in our DFT code, with searches for lower electronic states, 25 runs (80 to 81 atoms): 198 to 1,888 s each on 16 vCPUs (AMD EPYC).", "a search for resting places and paths, by the learned potential PET-MAD-S 1.6 (81 atoms): 193 s on 8 vCPUs (AMD EPYC).", "r²SCAN+rVV10 climbing elastic band in our DFT code, with a search for lower electronic states at its top (81 atoms): 1,120 s on 16 vCPUs (AMD EPYC).", "single points in our DFT code, with searches for lower electronic states, by r²SCAN+rVV10, rev-vdW-DF2, RPBE, 5 runs (1 to 81 atoms): 29 to 1,484 s each on 16 vCPUs (AMD EPYC).", "HSE06+rVV10 single point in our DFT code, started from r²SCAN+rVV10's, with searches for lower electronic states, 5 runs (1 to 81 atoms): 16 to 81 s each on one H200.", "single points in our DFT code, with searches for lower electronic states, by r²SCAN+rVV10 (80 atoms): 1,029 s on 16 vCPUs (AMD EPYC).", "r²SCAN+rVV10 relaxation of the solid metal in our DFT code (1 atoms): 9 s on 8 vCPUs (AMD EPYC)."]}